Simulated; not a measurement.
{"formula": "Ce2H2BrCl3", "space_group": "P3m1", "property": "Bader charges", "method": {"name": "r²SCAN+rVV10, with Bader's analysis of the density", "program": "our DFT code", "known_error": "In our tests on over 100 crystals, our DFT code's and VASP's mean charges of an element differed by 0.01 e in the median, and by about 0.3 e at most, in perchlorates, where our DFT code's match a calculation with all the electrons."}, "notes": ["Sites are numbered by element in the order of the structure's list, and are given only where an element's atoms differ by 0.05 e or more.", "A Bader charge is not an oxidation state: in a salt it's usually smaller, and in an alloy it also counts how the atoms share the space.", "Our own script averages the atoms' charges, and gives any maximum of the density on a bond between two like atoms of a non-metal or metalloid to those atoms.", "The remaining notes are on the crystal's structure and ground state.", "r²SCAN leaves the 4f electron of trivalent Ce at the Fermi level, which can make an insulator a metal. A partly filled 4f shell has several states in r²SCAN, and a calculation can end in one that is up to 0.1 eV per atom above the lowest.", "Beside the open 4f shell of trivalent Ce, Eu or Yb, the gap in r²SCAN+rVV10 usually opens at the 4f levels, and was 4 to 8 times too narrow in our tests on five oxides.", "r²SCAN+rVV10 can choose the wrong magnetic order, or give one to a crystal that really has none."], "caution": "The crystal's structure or ground state is in some doubt; see the notes after the results.", "values": {"mean_charges_e": {"Ce": 1.95, "H": -0.58, "Br": -0.64, "Cl": -0.7}, "charges_of_unlike_sites_e": {"Ce1": 1.92, "Ce2": 1.97}, "mean_basin_volumes_Å3": {"Ce": 18.9, "H": 7.9, "Br": 34.9, "Cl": 30.4}}, "structure": {"cell": {"a": 3.984, "c": 13.126}, "sites": [["Ce", "1a", 0, 0, 0], ["Ce", "1a", 0, 0, 0.4873], ["H", "1b", "1/3", "2/3", 0.4872], ["H", "1c", "2/3", "1/3", 0.9984], ["Br", "1b", "1/3", "2/3", 0.85], ["Cl", "1b", "1/3", "2/3", 0.1336], ["Cl", "1c", "2/3", "1/3", 0.3527], ["Cl", "1c", "2/3", "1/3", 0.6217]], "relaxed_in": "r²SCAN+rVV10", "starting_structure": "a calculated one from the Open Quantum Materials Database"}, "ground_state": {"method": "r²SCAN+rVV10", "program": "our DFT code", "energy_above_hull_meV_per_atom": 0, "magnetic_order": "ferromagnetic", "kind_of_order_is_decided_in_this_method": false}, "notes_on_the_results": {"notes": ["The remaining notes are on the crystal's structure and ground state.", "The magnetic order is undecided, since the runs disagree on how the lowest states rank.", "The magnetic order is in doubt, since the runs that ranked the orders may have filled the orbitals differently.", "In its magnetic order, a distortion strains the crystal by up to 0.4% and shifts atoms by up to 0.01 Å, which is averaged out in the structure that is given."]}, "run_times": {"this_property": ["Our DFT code, r²SCAN+rVV10 single point with Bader charges (32 atoms, 75 k-points, spin-polarised): 17 min on 16 vCPUs (Intel Xeon)."]}}